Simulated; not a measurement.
{"formula": "KLiNbBr6", "space_group": "C2/c", "property": "relaxed structure and formation energy", "method": {"name": "r²SCAN+rVV10", "program": "dft"}, "notes": ["A learned potential took the relaxation's first steps, and DFT finished it. No distortion of lower symmetry was looked for, except any that an order of spins or orbitals brings, so the crystal may be unstable against one.", "The hull is built from a list of measured and predicted phases of these elements, in the same method. Most of those were relaxed by a learned potential and then loosely by DFT, which in a few left the potential's cell as it was.", "In our tests the cohesive energies of 22 transition metals missed by 0.4 eV per atom on average, and a compound carries its elements' errors in proportion.", "A label such as Br1 counts that element's sites, in the structure's order.", "The formation energy is relative to bcc K, bcc Li, bcc Nb and solid Br₂.", "Our list of phases has no other structure of this formula, so none was compared.", "Without a U, the gap in r²SCAN+rVV10 of a compound with moments on an open d shell can be several times too narrow.", "r²SCAN+rVV10 can choose the wrong magnetic order, or give one to a crystal that really has none."], "caution": "Some of these results are doubtful; see the notes after them.", "structure": {"cell": {"a": 6.913, "b": 11.857, "c": 13.739, "beta": 90.38}, "sites": [["K", "4a", 0, 0, 0], ["Li", "4e", 0, 0.3247, 0.25], ["Nb", "4e", 0, 0.6642, 0.25], ["Br", "8f", 0.1294, 0.4975, 0.8578], ["Br", "8f", 0.1755, 0.191, 0.8586], ["Br", "8f", 0.1984, 0.1819, 0.3607]], "relaxed_in": "r²SCAN+rVV10", "before_relaxation": {"source": "a calculated one from the Alexandria database", "space_group": "P-31c", "cell": {"a": 6.987, "c": 14.544}, "sites": [["K", "2b", 0, 0, 0], ["Li", "2c", "1/3", "2/3", 0.25], ["Nb", "2d", "2/3", "1/3", 0.25], ["Br", "12i", 0.0163, 0.3777, 0.6466]]}}, "values": {"formation_energy_eV_per_atom": -1.38, "energy_above_hull_meV_per_atom": 47, "cohesive_energy_eV_per_atom": 3.4, "band_gap_eV": 0.39, "gap_is_direct": false, "least_direct_gap_eV": 0.4, "density_g_per_cm3": 3.65, "volume_Å3_per_atom": 31.28, "magnetic_order": "ferromagnetic", "kind_of_order_is_decided_in_this_method": false, "net_moment_μB_per_formula_unit": 1.0, "dimensions_of_bonding": 3, "is_polar": false, "nearest_neighbours_Å": {"Nb–Br": 2.57, "Li–Br": 2.65, "K–Br": 3.2}, "neighbours": {"K": "6 Br (2 at 3.20, 2 at 3.21 and 2 at 3.23 Å) [KBr₆ octahedron, angles 87 to 93°]", "Li": "6 Br (2 at 2.65, 2 at 2.71 and 2 at 2.72 Å) [LiBr₆ octahedron, angles 79 to 101°]", "Nb": "6 Br (2 at 2.57, 2 at 2.58 and 2 at 2.60 Å) [NbBr₆ octahedron, angles 84 to 97°]", "Br1": "1 Nb at 2.58 Å, 1 Li at 2.72 Å and 1 K at 3.21 Å", "Br2": "1 Nb at 2.57 Å, 1 Li at 2.71 Å and 1 K at 3.23 Å", "Br3": "1 Nb at 2.60 Å, 1 Li at 2.65 Å and 1 K at 3.20 Å"}, "shortest_distances_of_other_pairs_Å": {"Li–Nb": 3.95}, "lowest_mixture_of_other_formulas": [{"formula": "K2NbBr6", "space_group": "P4/mnc", "share_of_atoms": 0.5, "formation_energy_eV_per_atom": -1.494, "structure_is_by_analogy": true}, {"formula": "NbBr4", "space_group": "C2/m", "share_of_atoms": 0.278, "formation_energy_eV_per_atom": -1.057, "structure_is_from": "the Materials Project"}, {"formula": "LiBr", "space_group": "Fm-3m", "share_of_atoms": 0.222, "formation_energy_eV_per_atom": -1.736, "structure_is_from": "the Materials Project"}], "energy_above_that_mixture_meV_per_atom": 47}, "notes_on_the_results": {"notes": ["The crystal's relaxation began in space group P-31c with 18 atoms in the primitive cell, and didn't keep that symmetry.", "Through its 6 Br, Li shares edges with 3 Nb. Through its 6 Br, Nb shares edges with 3 Li. That count leaves out K.", "The magnetic order is undecided, since the lowest states are too close to rank with confidence.", "The band gap is indirect, from a point near k = (0.47, 0.02, 0.24) to the zone-boundary point k = (0.5, 0.5, 0). At their nearest, the two edges' k-points lie 0.28 Å⁻¹ apart. Both edges of the gap belong to the majority spin. The least direct gap within one spin lies at the zone-boundary point k = (0.5, 0.5, −0.5). Here k is in the reciprocal axes of the conventional cell."], "on_the_method": {"known_error": "On compounds with a large volume per atom in our tests, it missed measured formation enthalpies by 0.06 eV per atom and volumes by 1.7% on average. Its competing phases and elements may have used any of our builds. Put on one zero, their energies agreed within 0.13 meV per atom in nine of ten, but about one magnetic run in fifty ended in another state."}}, "run_times": {"relaxation_and_ground_state": ["The learned potential PET-MAD, first guess at the structure, which DFT may not use (18 atoms): 14 s on 4 vCPUs (AMD EPYC).", "r²SCAN+rVV10 single point, 8 runs (spin-polarised): from 15 s (18 atoms, 48 k-points, light settings) to 73 s (18 atoms, 256 k-points) on 16 vCPUs (Intel Xeon), summing to 5.1 min.", "r²SCAN+rVV10 relaxation (18 atoms, 75 k-points, spin-polarised, 7 steps): 3.4 min on 16 vCPUs (Intel Xeon).", "r²SCAN+rVV10 single point, 16 runs: from 8 s (18 atoms, 75 k-points, spin-polarised, light settings) to 2.0 min (36 atoms, 48 k-points, spin-polarised) on 16 vCPUs, summing to 12 min.", "r²SCAN+rVV10 relaxation, 3 runs (spin-polarised): from 36 s (18 atoms, 30 k-points, 8 steps) to 74 s (36 atoms, 15 k-points, 6 steps) on 16 vCPUs (Intel Xeon), summing to 2.9 min.", "r²SCAN+rVV10 single point with band energies, 2 runs (18 atoms, 75 k-points, spin-polarised): 56 s (bands at 60 k-points) and 85 s (bands at 75 k-points) on 16 vCPUs (Intel Xeon).", "Together these used 7.0 vCPU-hours."]}}